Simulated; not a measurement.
{"formula": "Tl2SrP2O6", "space_group": "C2/m", "property": "orbital make-up of the electronic states", "method": {"name": "r²SCAN, with Löwdin's projections of the states", "program": "our DFT code", "known_error": "In our tests on 61 crystals, our DFT code and VASP agreed within 0.05 eV on a centre and 1 point on a share nine times in ten, but another choice of orbitals often changes a share by 10 to 60% of itself, and typically moves a centre by 0.1 eV, or by 0.3 for an early metal's d and 0.7 for a metal's p."}, "notes": ["Our DFT code projects the states on free atoms' orbitals, made orthogonal by Löwdin's method, and our own script averages over energy, so counts and shares are approximate.", "A shell's centre is the mean energy of the middle 80% of its filled states, over all its element's atoms, and its marks are the means around their 10% and 90% points. Its count includes its share of the bonds, so a formally empty shell has one too.", "What a shell has below the lowest energy that is counted, as in the 2s bands of N, O and F, is left out, so its count can be short.", "Energies are from the valence-band top, and states are counted down to −12 eV, or −17 for Tl 6s. A shell may have gaps between its marks, so its centre is a mean and needn't be a level. Weight in a distant band can pull a mark far out, and the centre too.", "The shares of the highest filled and the lowest empty state are means over any states that are degenerate with them. Those within 0.3 eV can differ, since a flatter band nearby can outweigh that state.", "The rest of the states lies in shells that aren't named, such as most elements' outer s, or in no orbital, as between the atoms. Most metals' empty p shells aren't projected on, so their neighbours' counts and shares take in part of that weight.", "The empty d shell of Sr is projected on for the shares, and not for the counts.", "The d shell of Sr is wide enough to take in part of the neighbours' states, so its weight in the filled states can be too high.", "These states are calculated without spin–orbit coupling, which would split Tl 6p.", "The remaining notes are on the crystal's structure and ground state.", "The gap in r²SCAN is typically 20 to 30% too narrow, by our tests.", "With spin–orbit coupling a gap in r²SCAN is usually too narrow, so it needn't be nearer the real one than the gap without."], "structure": {"cell": {"a": 10.418, "b": 6.002, "c": 6.947, "beta": 122.69}, "sites": [["Tl", "4i", 0.2169, 0, 0.6901], ["Sr", "2a", 0, 0, 0], ["P", "4i", 0.4551, 0, 0.3166], ["O", "4i", 0.281, 0, 0.1913], ["O", "8j", 0.0167, 0.2883, 0.2693]], "relaxed_in": "r²SCAN", "starting_structure": "a calculated one from the Alexandria database"}, "values": {"filled_shells": {"Tl 6s": {"electrons_per_atom": 1.9, "centre_eV": -3.1, "lower_mark_eV": -5.3, "upper_mark_eV": -0.9}, "Tl 6p": {"electrons_per_atom": 0.5, "centre_eV": -2.96, "lower_mark_eV": -5.5, "upper_mark_eV": -1.0}, "P 3p": {"electrons_per_atom": 1.5, "centre_eV": -5.27, "lower_mark_eV": -8.8, "upper_mark_eV": -1.9}, "O 2p": {"electrons_per_atom": 5.0, "centre_eV": -2.87, "lower_mark_eV": -5.8, "upper_mark_eV": -0.9}}, "shares_within_0.3_eV_of_the_valence_band_top_percent": {"O 2p": 65, "P 3p": 9, "Tl 6s": 8, "Tl 6p": 2, "Sr 4d": 2, "the rest": 14}, "shares_within_0.3_eV_of_the_conduction_band_bottom_percent": {"Tl 6p": 75, "O 2p": 7, "Sr 4d": 3, "P 3p": 2, "Tl 6s": 1, "the rest": 12}, "shares_of_the_highest_filled_state_percent": {"O 2p": 72, "P 3p": 9, "Tl 6s": 2, "Tl 6p": 1, "the rest": 16}, "shares_of_the_lowest_empty_state_percent": {"Tl 6p": 74, "O 2p": 6, "Sr 4d": 3, "P 3p": 3, "Tl 6s": 1, "the rest": 13}}, "ground_state": {"method": "r²SCAN", "program": "our DFT code", "energy_above_hull_meV_per_atom": 43, "magnetic_order": "none"}, "run_times": {"this_property": ["Our DFT code, r²SCAN single point with density of states, 2 runs (11 atoms, 5×5×5 k-mesh, 11×11×11 k-mesh for the density of states): 20 to 36 s each on 16 vCPUs (Intel Xeon).", "Of these, the runs added for the analysis of the shells (methods run: r²SCAN) used 9.6 vCPU-minutes.", "Of these, the runs added for the analysis of the band edges (methods run: r²SCAN) used 5.3 vCPU-minutes.", "A calculation may also rest on runs that weren't added for it."]}}